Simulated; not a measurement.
{"formula": "Ni20Sn3B6", "space_group": "Fm-3m", "property": "electric field gradients and quadrupole couplings", "method": {"name": "r²SCAN", "program": "our DFT code", "known_error": "In our tests on 74 crystals, 83 quadrupole couplings of various elements lay typically 10% from the measured ones, and within 25% four times in five, though small ones can be far off."}, "notes": ["The gradients are for atoms at rest. Vzz is the tensor's principal value of largest size. A coupling is the size of eQVzz/h, for the isotope's tabulated quadrupole moment Q (Stone, IAEA, INDC(NDS)-0833, 2021). A site's number counts its element's sites in the structure's order.", "Spin–orbit coupling is left out, which can move the gradients at and beside Sn. In our tests it moved some heavy elements' by next to nothing, and Bi's in Bi₂Se₃ by over half."], "caution": "Some of these results are doubtful; see the notes after them.", "values": {"sites": {"Ni1": {"Vzz_1e21_V_per_m2": 1.68, "asymmetry": 0.0, "isotope": "61Ni", "quadrupole_coupling_size_MHz": 6.58, "highest_NQR_line_MHz": 3.29}, "Ni2": {"Vzz_1e21_V_per_m2": 0.57, "asymmetry": 0.87, "isotope": "61Ni", "quadrupole_coupling_size_MHz": 2.22, "highest_NQR_line_MHz": 1.24}, "Sn1": {"Vzz_1e21_V_per_m2": 0.0}, "Sn2": {"Vzz_1e21_V_per_m2": 0.0}, "B": {"Vzz_1e21_V_per_m2": 0.39, "asymmetry": 0.0, "Vzz_axis": "along ⟨100⟩", "isotope": "11B", "quadrupole_coupling_size_MHz": 0.382, "highest_NQR_line_MHz": 0.191}}}, "structure": {"cell": {"a": 10.579}, "sites": [["Ni", "32f", 0.3855, 0.3855, 0.3855], ["Ni", "48h", 0, 0.1707, 0.1707], ["Sn", "4a", 0, 0, 0], ["Sn", "8c", 0.25, 0.25, 0.25], ["B", "24e", 0.2754, 0, 0]], "relaxed_in": "r²SCAN", "starting_structure": "a measured one from the Crystallography Open Database"}, "ground_state": {"method": "r²SCAN", "program": "our DFT code", "energy_above_hull_meV_per_atom": 11, "magnetic_order": "none"}, "notes_on_the_results": {"notes": ["Among the atoms of B, Vzz lies along 3 different directions.", "By Löwdin's projections, B's p orbital along the axis of Vzz holds 0.91 electrons, and the two across it 0.99 each on average. These counts move charge from anions to cations, so they compare only between sites with like neighbours, and to about 0.03 electron. In our tests an imbalance of under 0.2 electron followed the gradient poorly.", "The gradient at Ni1 and Ni2 is less sure than the known error says. In our repeats of gradients over 0.3 × 10²¹ V/m² that passed our other checks, our DFT code's and VASP's sizes differed by over a quarter at 17 of 48 sites of Ni and 12 of 44 of Ir, against 4% of all others.", "At Ni1 and Ni2, a coarser mesh of k-points may change the gradient by up to a quarter, or by 0.04 × 10²¹ V/m² where it is small.", "Where the asymmetry is near 1, Vzz's sign and axis say little."]}, "run_times": {"this_property": ["Our DFT code, r²SCAN single point with electric field gradients (29 atoms, 7×7×7 k-mesh): 16 s on 16 vCPUs (AMD EPYC).", "Our DFT code, r²SCAN single point with electric field gradients (29 atoms, 6×6×6 k-mesh): 31 s on 4 vCPUs (AMD EPYC).", "Our DFT code, r²SCAN single point (29 atoms, 7×7×7 k-mesh): 18 s on 16 vCPUs (AMD EPYC).", "Together these used 11 vCPU-minutes."]}}